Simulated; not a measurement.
{"material": "amorphous Ge₃₉Sb₂₂Te₃₉", "family": "selector and phase-change alloys", "design": {"base": "Ge", "second": "Te", "second_percent": 39, "third": "Sb", "third_percent": 22, "fourth": null, "fourth_percent": 0}, "nominal_atomic_percent": {"Ge": 39.0, "Sb": 22.0, "Te": 39.0}, "method": "One cell of this glass, which learned potentials quenched from the melt and DFT then relaxed. One cell's values scatter about the glass's. The melts were cooled under a load, which was chosen to bring six trial glasses near their measured densities. So fast a quench leaves more disorder than a real glass has, and the composition may really crystallise or unmix. VASP then calculated the cells in r²SCAN+rVV10 at one k-point, without spin. A cell counts as relaxed if no force is over 0.15 eV/Å. A learned potential proposes how the ions follow a strain or a field, and directions in which it slides are pinned. That can leave one cell's modulus a fifth too high. The moduli are Voigt's averages, an upper bound. Neighbours are counted within 0.4 Å of the sum of their covalent radii but not across four-membered rings, and their means are over the atoms. The mean bond length averages each kind of bond's median. The formation energy is from the elements' crystals and molecules, whose runs had their own cutoff and k-meshes, with no correction. The electrons' responses are plain r²SCAN's. The spectrum is of independent electrons on a finer mesh, with the empty bands raised by HSE06's shift. Tauc's line is fitted where α is 100,000 to 400,000 per cm. The index is at 1550 nm, from that spectrum alone. The index leaves out the defects' absorption, below the Tauc gap or under 0.25 eV in r²SCAN. A nearly gapless cell's index can be a fifth from the others'.", "check_against_measurements": {"summary": "Against measurements on chalcogenide films and glasses, this method's mean error, and its root-mean-square error in a change, were: density 3% low and 4% (32 cases, and 1 with no value); Young's modulus 14% low and 20% (32 cases); index 7% high and 11% (18 cases); dielectric constant κ 4% high and 24% (8 cases, and 2 with no value); Tauc gap 22% low and 29% (27 cases). Over amorphous materials of all sorts, they were 1% high and 2% for 50 bond lengths, and 1% high and 13% for 53 coordination numbers. Between like materials the Tauc gap did no better than predicting no change. There were too few cases to judge dielectric constant κ. No formation energy or thermal conductivity was compared.", "properties": {"density": {"bar": "met", "least_change_taken_as_resolved": "10%"}, "Young's modulus": {"bar": "missed, with an error in a change of 20%, against a bar of 13% and 44% for predicting no change", "least_change_taken_as_resolved": "22%"}, "refractive index": {"bar": "missed, with an error in a change of 11%, against a bar of 3.5% and 22% for predicting no change", "least_change_taken_as_resolved": "13%"}, "mean bond length": {"bar": "missed, with an error in a change of 2.7% among films, against a bar of 2% and 22% for predicting no change", "least_change_taken_as_resolved": "4%"}, "mean coordination number": {"bar": "missed, with an error in a change of 13% (15% among films), against a bar of 10% and 69% for predicting no change", "least_change_taken_as_resolved": "17%"}}, "failed": {"Tauc gap, between like materials": "an error in a change of 29%, against a bar of 9% and 24% for predicting no change"}}, "atoms_in_the_cell": {"Ge": 39, "Sb": 22, "Te": 39}, "density_g_per_cm3": 5.587, "youngs_modulus_gpa": 27.608, "mean_coordination": 3.08, "mean_bond_length_angstrom": 2.732, "formation_energy_ev_per_atom": 0.098, "bulk_modulus_gpa": 20.533, "shear_modulus_gpa": 10.819, "failures": [], "structure_from_the_learned_potential": {"cubic_cell_side_angstrom": 14.545, "positions_angstrom": {"Ge": [[13.314, 2.143, 2.547], [0.858, 3.045, 11.508], [3.666, 8.001, 1.723], [7.764, 7.034, 1.171], [0.413, 9.87, 0.504], [0.139, 11.928, 1.74], [4.046, 11.629, 14.491], [3.247, 3.847, 6.278], [9.502, 14.147, 2.651], [0.853, 2.727, 5.946], [14.209, 13.893, 0.404], [4.428, 6.256, 3.317], [8.854, 3.433, 8.716], [13.627, 5.33, 0.074], [12.774, 0.219, 8.395], [10.181, 2.32, 4.931], [7.887, 12.432, 1.755], [11.759, 6.395, 11.059], [9.981, 6.232, 0.469], [2.461, 10.276, 9.496], [3.69, 12.285, 10.643], [7.966, 13.478, 14.043], [1.467, 5.034, 0.827], [11.491, 11.119, 1.122], [11.615, 0.4, 10.647], [9.014, 11.933, 12.416], [11.441, 13.512, 6.584], [8.906, 7.238, 8.178], [0.839, 1.171, 1.599], [5.26, 9.91, 1.255], [10.248, 10.151, 6.637], [11.806, 13.37, 0.031], [2.737, 0.397, 3.163], [7.955, 6.671, 11.651], [9.205, 10.4, 1.446], [8.227, 12.308, 10.093], [7.067, 0.035, 10.475], [6.235, 0.298, 12.928], [4.731, 3.691, 0.621]], "Sb": [[1.468, 6.698, 9.087], [1.989, 10.667, 13.093], [10.898, 6.102, 6.707], [6.771, 10.121, 9.536], [2.093, 0.013, 8.05], [12.294, 7.36, 1.251], [5.431, 2.078, 9.471], [7.331, 14.038, 6.04], [0.828, 9.13, 4.704], [14.064, 11.411, 6.71], [8.362, 8.607, 3.26], [6.435, 8.421, 13.801], [9.134, 9.45, 13.526], [11.974, 0.119, 3.782], [2.52, 11.395, 7.043], [1.028, 7.857, 2.112], [6.283, 11.105, 3.478], [3.629, 9.514, 5.053], [13.097, 8.978, 7.965], [0.119, 6.993, 6.492], [12.639, 9.437, 13.867], [12.06, 3.159, 0.414]], "Te": [[14.484, 12.846, 9.198], [5.157, 12.258, 8.353], [7.833, 1.316, 3.837], [14.329, 5.596, 12.116], [9.998, 5.016, 12.633], [10.244, 4.329, 2.237], [4.262, 14.243, 0.078], [12.706, 11.614, 3.421], [4.946, 13.243, 4.672], [9.567, 8.496, 10.395], [8.747, 4.51, 5.874], [2.456, 12.222, 2.759], [3.292, 0.674, 10.728], [4.681, 1.508, 6.763], [0.8, 0.192, 5.129], [1.898, 2.648, 14.149], [5.655, 11.405, 12.274], [3.62, 6.194, 14.201], [0.105, 9.347, 10.356], [0.006, 2.25, 8.494], [13.265, 1.574, 12.329], [2.466, 4.483, 3.239], [9.879, 1.061, 7.267], [9.87, 0.675, 0.176], [6.586, 4.983, 2.369], [4.553, 6.932, 5.837], [11.403, 4.378, 9.234], [10.545, 12.031, 8.821], [10.88, 8.126, 4.468], [9.275, 12.095, 5.004], [6.414, 2.96, 13.103], [2.995, 4.284, 8.872], [7.109, 5.619, 9.24], [9.24, 1.535, 11.146], [11.621, 12.562, 12.067], [0.746, 13.178, 12.687], [7.684, 9.191, 6.89], [3.892, 8.074, 9.346], [13.426, 3.854, 4.571]]}}, "structure_relaxed_by_dft": {"cubic_cell_side_angstrom": 14.608, "positions_angstrom": {"Ge": [[13.225, 2.137, 2.642], [0.91, 2.952, 11.658], [3.657, 8.066, 1.788], [7.78, 7.148, 1.1], [0.39, 9.979, 0.475], [0.005, 11.929, 1.878], [4.035, 11.813, 0.093], [3.235, 4.059, 6.361], [9.405, 14.306, 2.594], [0.704, 2.806, 5.928], [14.208, 13.926, 0.487], [4.389, 6.341, 3.423], [8.858, 3.351, 8.741], [13.736, 5.265, 0.059], [12.791, 0.125, 8.335], [10.212, 2.373, 4.81], [7.865, 12.567, 1.571], [11.842, 6.271, 11.154], [9.991, 6.235, 0.425], [2.283, 10.271, 9.689], [3.662, 12.374, 10.728], [7.793, 13.653, 13.898], [1.521, 4.946, 0.856], [11.524, 11.126, 1.026], [11.81, 0.378, 10.733], [9.084, 12.123, 12.399], [11.56, 13.575, 6.205], [9.052, 7.293, 8.227], [0.736, 1.164, 1.704], [5.253, 10.004, 1.271], [10.326, 10.348, 6.565], [11.77, 13.497, 0.127], [2.576, 0.295, 3.317], [8.235, 6.88, 11.69], [9.208, 10.533, 1.336], [8.513, 12.355, 9.974], [7.257, 14.5, 10.52], [5.812, 0.344, 12.926], [4.888, 3.664, 0.726]], "Sb": [[1.408, 6.589, 9.101], [2.066, 10.795, 13.219], [10.89, 6.039, 6.675], [6.946, 10.181, 9.748], [1.992, 0.248, 8.039], [12.36, 7.355, 1.137], [5.845, 2.007, 9.407], [7.262, 14.336, 6.046], [0.916, 9.132, 4.718], [14.242, 11.391, 6.491], [8.425, 8.712, 3.176], [6.407, 8.594, 13.837], [9.075, 9.613, 13.472], [11.97, 14.55, 3.508], [2.5, 11.289, 7.167], [1.021, 7.926, 2.079], [6.438, 11.23, 3.453], [3.712, 9.57, 5.16], [13.112, 8.988, 7.776], [0.145, 6.942, 6.443], [12.704, 9.432, 13.82], [12.023, 3.152, 0.464]], "Te": [[0.164, 12.923, 9.125], [5.193, 12.071, 8.497], [7.745, 1.462, 3.763], [14.528, 5.497, 12.16], [9.963, 4.941, 12.695], [10.164, 4.379, 2.251], [4.413, 14.315, 0.727], [12.703, 10.896, 3.335], [4.938, 13.223, 4.784], [10.004, 8.522, 10.336], [8.679, 4.46, 6.008], [2.263, 12.156, 3.075], [3.558, 0.632, 10.603], [5.161, 2.003, 6.68], [0.496, 0.185, 5.224], [1.972, 2.548, 14.282], [5.678, 11.773, 12.498], [3.648, 6.205, 14.361], [14.425, 9.316, 10.256], [14.522, 2.284, 8.52], [13.317, 1.629, 12.517], [2.45, 4.52, 3.338], [10.032, 1.052, 7.195], [9.776, 0.759, 0.144], [6.591, 5.155, 2.478], [4.549, 6.927, 5.987], [11.461, 4.312, 9.225], [10.84, 11.887, 8.784], [10.844, 7.909, 4.301], [9.213, 12.329, 5.028], [6.586, 2.982, 13.411], [3.127, 4.32, 8.961], [7.283, 5.708, 9.367], [9.397, 1.434, 11.129], [11.726, 12.637, 12.193], [0.833, 13.3, 12.854], [7.79, 9.336, 7.079], [3.752, 8.033, 9.569], [13.31, 3.969, 4.542]]}}, "run_times": ["melt and quench on a learned NEP in LAMMPS, and an anneal on PET-MAD-S 1.6, 6 runs (100 atoms): 724 to 1,185 s each on 4 vCPUs (AMD EPYC, Intel Xeon).", "r²SCAN+rVV10 relaxation in VASP, 6 runs (100 atoms): 464 to 1,116 s each on 16 vCPUs (AMD EPYC, Intel Xeon).", "r²SCAN response to a field in VASP, with no result, 3 runs: 58 to 125 s each on 16 vCPUs (AMD EPYC, Intel Xeon).", "r²SCAN+rVV10 elastic constants in VASP, 6 runs (100 atoms): 882 to 1,860 s each on 16 vCPUs (AMD EPYC, Intel Xeon).", "HSE06 levels in VASP, 4 runs (100 atoms): 194 to 274 s each on 16 vCPUs (AMD EPYC, Intel Xeon).", "r²SCAN optical spectrum in VASP, 4 runs (100 atoms): 411 to 608 s each on 16 vCPUs (AMD EPYC, Intel Xeon).", "r²SCAN response to a field in VASP (100 atoms): 3,448 s on 16 vCPUs (AMD EPYC).", "r²SCAN+rVV10 force constants in VASP (100 atoms): 1,229 s on 16 vCPUs (AMD EPYC)."]}